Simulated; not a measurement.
{"material": "Re₂P on ZnO(10-10)", "family": "contacts to zinc oxide and gallium oxide", "design": {"semiconductor": "ZnO", "face": "(10-10)", "contact": "Re2P"}, "name": "Re₂P on ZnO(10-10)", "semiconductor": "ZnO", "semiconductor_face": "(10-10)", "contact": "Re2P", "contact_structure": "relaxed from COD 9009204", "contact_space_group": "Pnma", "spin": "none, so any magnetic order is left out", "terminating_element": null, "segregated_element": null, "method": "Periodic cells of alternating semiconductor and contact, each with two interfaces and its own orientation of the contact, which takes the strain. The learned potential PET-MAD chose each cell's endings and arrangement. Our DFT code then relaxed all but the semiconductor's middle in r²SCAN (PAW, 480 eV). A barrier joins r²SCAN's Fermi level to the bulk's HSE06 band edges through the electrostatic potential in that middle, with spin–orbit coupling in the valence edge. It and the interface energy are means of the cell's two interfaces. The interface energy is against the bulk semiconductor and the strained contact, whose strain energy is the learned potential's, at the chemical potentials given, which are in the middle of any range that is left free, and against the pure element for any added atoms. That with no reservoir has each cell at the potentials that favour it least, of those that the two crystals allow. A relaxation has settled once its forces are under 0.12 eV/Å and the next step promises under 0.03 eV, or once they are under 0.35 eV/Å and two steps have gained under 0.03 eV.", "check_against_measurements": {"summary": "This method failed its comparison with measurements on such contacts. Against published electron barriers of 28 contacts on ZnO and β-Ga₂O₃, it was 0.57 eV off (root mean square), and 0.28 eV too low on average. The difference between two contacts was 0.75 eV off, which is worse than the 0.25 eV of predicting none, as it makes barriers vary with the metal far more than measured ones do. Compounds and interface energies are unchecked. That comparison came before the search was made to favour stoichiometric faces, and a rerun of most of its cases was still worse than predicting none. The calculated gaps of ZnO and β-Ga₂O₃ are only 2.50 and 4.19 eV, against a measured 3.35 (as quoted in Allen's thesis, University of Canterbury, 2008) and 4.88 (as quoted by Mock et al., Physical Review B 96, 245205, 2017), so hole barriers are probably too low. So these values are this method's, and aren't known to be a real contact's.", "properties": {}}, "notes": ["with one cell, the barrier is that of the arrangement found, and another search could give a different one", "every interface is clean and at 0 K; the search lets the outer 3 to 4 Å of each crystal mix, which for a reactive metal can take up most or all of the contact, as that may be only 11 Å thick", "the search is short and can miss the lowest arrangement, and the barriers have no image lowering or band bending", "the k-mesh is shifted to leave out the zone's centre, so states at a band's very edge aren't sampled; a negative barrier means that the Fermi level lies in the band, and its size is rough", "VASP supplied the band edges' small steps from the k-mesh to the true extrema, and the spin–orbit shift", "in choosing the cells, any more or less O than a stoichiometric face has was priced at whichever end of the semiconductor's range of chemical potentials favours it least"], "caution": "Some of these results are doubtful; see the notes after them.", "electron_barrier_eV": 0.3, "hole_barrier_eV": 2.2, "hse06_band_gap_eV": 2.5, "interface_energy_J_per_m2": 1.55, "interface_energy_with_no_reservoir_J_per_m2": 1.93, "values_are": "means over the cells", "cells_without_a_result": 0, "barrier_standard_error_eV": 0.27, "barrier_standard_error_is": "from the 0.27 eV by which such a contact's cells usually scatter", "chemical_potentials_against_the_elements_eV": {"Zn": -1.64, "O": -1.64, "Re": -0.23, "P": -0.46}, "cells": [{"contact_face": "(001)", "contact_strains_percent": [5.9, -1.8], "area_angstrom2": 33.8, "formula": "O32P14Re21Zn32", "electron_barrier_eV": 0.3, "hole_barrier_eV": 2.2, "interface_energy_J_per_m2": 1.55, "rough_electron_barriers_at_the_semiconductors_upper_and_lower_faces_from_the_field_in_its_middle_eV": [0.24, 0.36], "k_mesh": [6, 6, 1], "largest_force_eV_per_angstrom": 0.103, "relaxation_settled": true, "thickest_mixed_layer_angstrom": 0.0, "contact_atoms": 35, "contact_atoms_over_3.6_angstrom_from_the_semiconductors": 25, "structure_from_the_learned_potential": {"lattice_angstrom": [[3.239, 5.226, 0.0], [-3.239, 5.226, 0.0], [2.493, 0.725, 37.673]], "species": ["Re", "Re", "Re", "Re", "P", "Re", "P", "P", "O", "Zn", "Zn", "O", "Zn", "O", "Zn", "O", "O", "Zn", "O", "Zn", "O", "O", "Zn", "Zn", "Zn", "O", "Zn", "O", "Zn", "O", "Zn", "O", "Zn", "O", "Zn", "O", "Zn", "O", "Zn", "O", "Zn", "O", "Zn", "O", "Zn", "O", "Zn", "O", "Zn", "O", "Zn", "O", "Zn", "O", "Zn", "O", "Zn", "Zn", "O", "O", "O", "O", "Zn", "Zn", "Zn", "Zn", "O", "O", "O", "Zn", "O", "Zn", "P", "P", "P", "Re", "Re", "Re", "Re", "P", "P", "Re", "Re", "Re", "Re", "P", "P", "Re", "Re", "Re", "Re", "P", "P", "Re", "Re", "Re", "Re", "P", "P"], "cartesian_positions_angstrom": [[1.173, 4.135, -14.271], [-0.39, 1.527, -14.206], [0.452, 8.044, -13.54], [-1.282, 5.381, -13.37], [2.836, 4.913, -12.563], [1.422, 2.513, -12.202], [-0.865, 3.327, -12.223], [0.221, 6.408, -11.947], [-1.478, 3.362, -10.489], [-1.672, 5.406, -10.384], [1.595, 5.244, -10.325], [1.559, 3.204, -10.258], [0.033, 7.796, -9.422], [-0.043, 0.629, -9.344], [-0.051, 2.609, -9.277], [-0.051, 5.816, -9.239], [0.027, 8.45, -7.568], [-0.001, 10.432, -7.452], [-0.009, 3.223, -7.456], [-0.02, 5.205, -7.392], [1.623, 5.836, -6.531], [-1.644, 5.858, -6.522], [-1.592, 7.834, -6.554], [1.602, 7.813, -6.524], [1.621, 5.222, -4.644], [1.625, 3.242, -4.698], [-1.622, 5.23, -4.644], [-1.623, 3.248, -4.686], [0.0, 2.62, -3.74], [0.0, 0.64, -3.74], [0.0, 7.846, -3.74], [0.0, 5.866, -3.74], [0.0, 0.008, -1.87], [0.0, 8.479, -1.87], [0.0, 5.233, -1.87], [0.0, 3.253, -1.87], [1.619, 2.62, -0.935], [-1.619, 5.866, -0.935], [-1.619, 2.62, -0.935], [1.619, 5.866, -0.935], [-1.619, 5.233, 0.935], [-1.619, 3.253, 0.935], [1.619, 5.233, 0.935], [1.619, 3.253, 0.935], [0.0, 7.846, 1.87], [0.0, 5.866, 1.87], [0.0, 2.62, 1.87], [0.0, 0.64, 1.87], [0.0, 5.233, 3.74], [0.0, 3.253, 3.74], [0.0, 0.008, 3.74], [0.0, 8.479, 3.74], [-1.62, 2.618, 4.671], [1.619, 5.865, 4.668], [1.619, 2.632, 4.676], [-1.618, 5.876, 4.646], [-1.61, 5.18, 6.464], [1.62, 5.241, 6.521], [1.614, 3.26, 6.563], [-1.624, 3.206, 6.581], [0.045, 0.63, 7.401], [-0.035, 5.846, 7.423], [-0.027, 7.822, 7.5], [0.015, 2.605, 7.508], [0.006, 10.395, 9.2], [0.042, 5.198, 9.246], [-0.043, 8.429, 9.403], [0.002, 3.214, 9.414], [1.66, 5.832, 9.987], [1.62, 7.72, 10.314], [-1.595, 5.66, 10.346], [1.608, 3.216, 10.547], [-1.866, 6.0, 11.872], [1.143, 7.999, 12.569], [1.346, 4.409, 12.581], [-1.123, 7.486, 13.369], [-2.85, 4.851, 13.51], [-0.4, 3.613, 14.219], [1.174, 6.19, 14.244], [0.008, 1.559, 15.184], [1.558, 4.196, 15.466], [0.448, 8.355, 15.689], [-1.149, 5.763, 15.651], [-0.334, 3.494, 16.977], [1.349, 6.152, 16.98], [-1.446, 7.684, 17.357], [-3.039, 5.076, 17.348], [0.528, 8.289, 18.454], [-1.063, 5.68, 18.432], [1.349, 4.379, 19.192], [-0.272, 1.751, 19.194], [-0.61, 3.753, 20.292], [1.011, 6.37, 20.326], [-1.106, 7.438, 20.677], [-2.715, 4.817, 20.646], [1.282, 4.456, 21.965], [-0.356, 1.826, 22.004], [0.764, 8.103, 22.282], [-0.866, 5.508, 22.22]]}, "structure_relaxed_in_r2scan": {"lattice_angstrom": [[3.239, 5.226, 0.0], [-3.239, 5.226, 0.0], [2.372, 0.589, 37.887]], "species": ["Re", "Re", "Re", "Re", "P", "Re", "P", "P", "O", "Zn", "Zn", "O", "Zn", "O", "Zn", "O", "O", "Zn", "O", "Zn", "O", "O", "Zn", "Zn", "Zn", "O", "Zn", "O", "Zn", "O", "Zn", "O", "Zn", "O", "Zn", "O", "Zn", "O", "Zn", "O", "Zn", "O", "Zn", "O", "Zn", "O", "Zn", "O", "Zn", "O", "Zn", "O", "Zn", "O", "Zn", "O", "Zn", "Zn", "O", "O", "O", "O", "Zn", "Zn", "Zn", "Zn", "O", "O", "O", "Zn", "O", "Zn", "P", "P", "P", "Re", "Re", "Re", "Re", "P", "P", "Re", "Re", "Re", "Re", "P", "P", "Re", "Re", "Re", "Re", "P", "P", "Re", "Re", "Re", "Re", "P", "P"], "cartesian_positions_angstrom": [[1.282, 4.276, -14.427], [-0.272, 1.693, -14.418], [0.586, 8.216, -13.681], [-1.114, 5.599, -13.611], [3.013, 5.128, -12.723], [1.589, 2.61, -12.301], [-0.548, 3.508, -12.727], [0.356, 6.574, -12.084], [-1.632, 3.382, -10.112], [-1.624, 5.271, -10.206], [1.65, 5.34, -10.424], [1.616, 3.209, -10.374], [0.038, 7.843, -9.338], [-0.035, 0.688, -9.356], [-0.044, 2.673, -9.337], [0.016, 5.863, -9.288], [-0.026, 8.486, -7.469], [-0.02, 10.464, -7.486], [0.019, 3.24, -7.448], [0.003, 5.216, -7.441], [1.618, 5.88, -6.532], [-1.634, 5.847, -6.539], [-1.617, 7.824, -6.52], [1.608, 7.861, -6.55], [1.622, 5.235, -4.672], [1.62, 3.255, -4.661], [-1.621, 5.228, -4.668], [-1.62, 3.25, -4.672], [0.0, 2.62, -3.74], [0.0, 0.64, -3.74], [0.0, 7.846, -3.74], [0.0, 5.866, -3.74], [0.0, 0.008, -1.87], [0.0, 8.479, -1.87], [0.0, 5.233, -1.87], [0.0, 3.253, -1.87], [1.619, 2.62, -0.935], [-1.619, 5.866, -0.935], [-1.619, 2.62, -0.935], [1.619, 5.866, -0.935], [-1.619, 5.233, 0.935], [-1.619, 3.253, 0.935], [1.619, 5.233, 0.935], [1.619, 3.253, 0.935], [0.0, 7.846, 1.87], [0.0, 5.866, 1.87], [0.0, 2.62, 1.87], [0.0, 0.64, 1.87], [0.0, 5.233, 3.74], [0.0, 3.253, 3.74], [0.0, 0.008, 3.74], [0.0, 8.479, 3.74], [-1.62, 2.617, 4.68], [1.619, 5.867, 4.664], [1.619, 2.639, 4.69], [-1.618, 5.884, 4.632], [-1.619, 5.188, 6.458], [1.616, 5.265, 6.538], [1.605, 3.284, 6.561], [-1.633, 3.218, 6.574], [0.05, 0.654, 7.392], [-0.052, 5.872, 7.406], [-0.038, 7.844, 7.517], [0.009, 2.624, 7.524], [0.02, 10.435, 9.213], [0.008, 5.234, 9.244], [-0.047, 8.472, 9.397], [-0.023, 3.255, 9.406], [1.644, 5.864, 9.93], [1.603, 7.735, 10.329], [-1.604, 5.727, 10.361], [1.592, 3.323, 10.536], [-1.836, 6.001, 11.908], [1.15, 7.979, 12.583], [1.385, 4.399, 12.624], [-1.1, 7.445, 13.448], [-2.811, 4.829, 13.569], [-0.381, 3.623, 14.26], [1.211, 6.2, 14.294], [0.092, 1.542, 15.139], [1.585, 4.202, 15.499], [0.471, 8.366, 15.748], [-1.087, 5.752, 15.689], [-0.267, 3.488, 17.015], [1.397, 6.146, 17.044], [-1.371, 7.685, 17.412], [-2.979, 5.072, 17.378], [0.611, 8.296, 18.521], [-1.006, 5.667, 18.49], [1.424, 4.378, 19.201], [-0.205, 1.745, 19.221], [-0.551, 3.758, 20.317], [1.054, 6.375, 20.334], [-1.058, 7.444, 20.716], [-2.665, 4.818, 20.702], [1.325, 4.477, 21.956], [-0.298, 1.846, 22.035], [0.84, 8.094, 22.383], [-0.84, 5.502, 22.265]]}}], "notes_on_the_results": {"notes": ["at electron barriers under 0.37 eV the Fermi level is inside r²SCAN's own conduction band, whose electrons may hold the barrier up", "the search could add or remove atoms at the chemical potentials given, as if from a reservoir, and the interface energy includes what that gained; had the two crystals been their only source, with pure elements left over, the same cells would give 1.93 J/m², or less if those elements reacted in turn"]}, "run_times": ["structure search with the learned potential PET-MAD (99 atoms): 792 s on 16 vCPUs (AMD EPYC).", "r²SCAN relaxation in our DFT code (99 atoms): 219 s on 16 vCPUs (Intel Xeon).", "r²SCAN single point in our DFT code (99 atoms): 806 s on 16 vCPUs (Intel Xeon)."]}